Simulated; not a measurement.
{"formula": "La2NiPd3As4", "space_group": "P-4m2", "property": "plasma frequency and Fermi velocity", "method": {"name": "r²SCAN", "program": "The DFT code and BoltzTraP2 26.3.1", "known_error": "In our tests on 28 metals, its plasma frequencies missed the measured ones by 13% in the median and were mostly too high, most of all in the magnets Fe and FeSn, at 1.7 and 2.6 times the measured."}, "notes": ["BoltzTraP2 interpolated the bands from 660 irreducible k-points. The sums over the Fermi surface are at 300 K, without spin–orbit coupling. The plasma frequency is Drude's, unscreened. All electrons are taken to have one mean free path λ, which isn't calculated. Correlations that make electrons heavier are left out."], "values": {"plasma_frequency_eV": 3.73, "rms_fermi_velocity_1e5_m_per_s": 5.58, "resistivity_times_mean_free_path_1e-16_ohm_m2": 20.4, "lowest_plasma_frequency_eV": 2.47, "highest_plasma_frequency_eV": 4.23, "resistivity_times_mean_free_path_along_best_axis_1e-16_ohm_m2": 15.7, "resistivity_times_mean_free_path_along_worst_axis_1e-16_ohm_m2": 50.9}, "structure": {"cell": {"a": 4.418, "c": 9.817}, "sites": [["La", "2g", 0, 0.5, 0.2456], ["Ni", "1a", 0, 0, 0], ["Pd", "1b", 0.5, 0.5, 0], ["Pd", "2g", 0, 0.5, 0.622], ["As", "1c", 0.5, 0.5, 0.5], ["As", "1d", 0, 0, 0.5], ["As", "2g", 0, 0.5, 0.8766]], "relaxed_in": "r²SCAN", "starting_structure": "a calculated one from the Alexandria database"}, "ground_state": {"method": "r²SCAN", "program": "dft", "energy_above_hull_meV_per_atom": 56, "magnetic_order": "none"}, "notes_on_the_results": {"notes": ["The plasma frequency is 4.23 eV in the ab plane and 2.47 along c, with a root mean square of 3.73. On their own k-mesh, these sums have 0.33 states per eV and atom at the Fermi level.", "The resistivity times λ is 15.7 × 10⁻¹⁶ Ω m² in the ab plane and 50.9 along c, with a harmonic mean of 20.4."]}, "run_times": {"this_property": ["r²SCAN single point with band energies (10 atoms, 256 k-points, bands at 50 k-points): 33 s on 4 vCPUs (AMD EPYC).", "r²SCAN single point with band energies, 6 runs (10 atoms, 256 k-points): from 17 s (bands at 126 k-points) to 46 s (bands at 320 k-points) on 16 vCPUs (AMD EPYC), summing to 3.2 min.", "BoltzTraP2, band interpolation and Boltzmann transport, 4 runs (10 atoms, 7 bands): from 2 s (50 irreducible k-points) to 6 s (660 irreducible k-points) on 4 vCPUs (AMD EPYC), summing to 16 s.", "Together these used 54 vCPU-minutes."]}}